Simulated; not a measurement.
{"formula": "Ba2ZnBi2", "space_group": "Ibam", "property": "lattice thermal conductivity", "of": {"temperature_K": 600}, "method": {"name": "the phonons' Boltzmann equation with three-phonon, four-phonon and isotope scattering, and wave-like tunnelling between branches, on forces from r²SCAN+rVV10", "program": "The DFT code, phono3py 4.13 and FourPhonon 1.3, with our own scripts for the force constants", "known_error": "In our tests near 300 K, some in PBEsol, crystals that were too anharmonic for this method or had imaginary modes came out at 0.3 to 4 times the measured value."}, "notes": ["Wavevectors q are in the reciprocal axes of the conventional cell. After ≡ comes the shortest equivalent one.", "The vibrations are calculated without spin–orbit coupling, which can shift them with such heavy atoms.", "The remaining notes are on the crystal's structure and ground state.", "Without spin–orbit coupling, the gap in r²SCAN+rVV10 of a compound of Pb, Bi or Po can be far wider than the real one, as it is in PbTe and Bi₂Te₃.", "With spin–orbit coupling a gap in r²SCAN+rVV10 is usually too narrow, so it needn't be nearer the real one than the gap without."], "caution": "Some of these results are doubtful; see the notes after them.", "values": {"conductivity_W_per_m_K": null}, "structure": {"cell": {"a": 7.299, "b": 14.372, "c": 7.096}, "sites": [["Ba", "8j", 0.207, 0.3647, 0], ["Zn", "4a", 0, 0, 0.25], ["Bi", "8j", 0.2088, 0.1129, 0]], "relaxed_in": "r²SCAN+rVV10", "starting_structure": "a measured one from the Crystallography Open Database"}, "ground_state": {"method": "r²SCAN+rVV10", "program": "dft", "energy_above_hull_meV_per_atom": 0, "magnetic_order": "none"}, "notes_on_the_results": {"notes": ["The conductivity isn't settled, since in displacements as large as thermal motion's at 600 K the cubic forces are 31.5% of the harmonic ones, and we trust force constants of the lattice at rest only up to 30%. Its phonons' widths are on average 4.5% of their frequencies. The fitted force constants give no imaginary phonon.", "The solution itself came to 0.69 W/(m K), as a mean over directions. That and the figures below may be far off, and count as no values. In our tests, crystals that were too anharmonic mostly came out at 0.4 to 0.9 times their measured conductivities, but CuI at 4 times. The force constants were fitted to the forces in 128 randomly displaced supercells, with Born charges found by perturbation theory with r²SCAN.", "By direction, the solution came to 0.70 W/(m K) along a, 0.57 along b and 0.80 along c.", "The heat capacity is 1.11 MJ/(m³ K). In displacements as large as classical thermal motion's, the cubic forces are 32% of the harmonic ones. The strongest bonds set that figure, which says little of a loosely held atom. Over all the modes, most of which carry little heat, the phonons' widths are on average 4.5% of their frequencies. Four-phonon collisions make 10% of the scattering of those that carry the heat.", "Half of the heat is carried by phonons below 29 cm⁻¹, and nine tenths below 61, in a spectrum that reaches 161 and whose widest gap runs from 112 to 127. Half is carried by free paths of over 11 nm, in modes that hold 1.6% of the heat capacity. Half is carried by phonons that are faster than 1.4 km/s, and half by those that live longer than 6.6 ps. These medians follow whichever modes still carry the heat, so more scattering can raise them.", "By frequency, in steps of 10 cm⁻¹ from zero, the shares of the heat are 14, 20, 18, 19, 12, 7, 3 and 2%, with 5% above 80. By branch, counted from the lowest at each wavevector, the first 6 carry 28, 24, 25, 4, 3 and 2%, and the other 24 together 13%.", "These are the 8 modes with the largest shares of the heat on this mesh of 990 wavevectors, each with its number of equivalent wavevectors, its frequency, speed and lifetime, and their joint share: branch 3 at q = (1/9, 1/5, 1/11), ×8, 22 cm⁻¹, 2.6 km/s, 20 ps, 2.9%; branch 1 at q = (1/9, 0, 0), ×2, 7 cm⁻¹, 1.4 km/s, 130 ps, 2.1%; branch 2 at q = (0, 1/5, 0), ×2, 6 cm⁻¹, 1.3 km/s, 180 ps, 2.0%; branch 3 at q = (1/9, 1/5, 0), ×4, 19 cm⁻¹, 2.7 km/s, 20 ps, 1.8%; branch 1 at q = (1/9, 0, 1/11), ×4, 9 cm⁻¹, 1.4 km/s, 61 ps, 1.5%; branch 2 at q = (0, 0, 1/11), ×2, 7 cm⁻¹, 1.6 km/s, 99 ps, 1.5%; branch 3 at q = (1/9, 0, 1/11), ×4, 19 cm⁻¹, 2.8 km/s, 16 ps, 1.5%; branch 1 at q = (0, 1/5, 1/11), ×4, 9 cm⁻¹, 1.4 km/s, 61 ps, 1.5%. The modes nearest Γ also stand for the longer waves that the mesh misses, so their shares, and those of the lowest frequencies, depend on the mesh.", "It would be 12% higher without four-phonon scattering, the same with one isotope of each element, and the same by relaxation times. Tunnelling between modes gives 15% of it, or 0.10 W/(m K), which is left out of the shares of the heat above. Our own correction for the longest sound waves, which phono3py's mesh samples poorly, gives 9% of the conductivity. In grains of 100 nm, whose walls scatter every phonon, it is 0.58 W/(m K), or 84% as much. Of the heat in those grains, tunnelling aside, half is carried below 32 cm⁻¹ and nine tenths below 67, and the lowest three branches carry 73%. With the bulk crystal's tunnelling, the conductivity within such a grain is 0.57 W/(m K) along a, 0.47 along b and 0.69 along c. Tunnelling isn't calculated again for the mean values without four-phonon scattering, with one isotope of each element and in grains, but is held at 0.10 W/(m K).", "By the fitted force constants, the lowest optical mode at Γ is 45 cm⁻¹, moving the atoms mostly along a, with 79% of its kinetic energy on Bi and 20% on Ba; and the lowest mode of the waves that double the cell, at the zone-boundary point q = (0, 0, 1) ≡ (0, 1, 0), is 20 cm⁻¹, moving the atoms mostly along c, with 58% of its kinetic energy on Bi, 32% on Ba and 10% on Zn. Under 40 cm⁻¹ the fit can be off by tens of cm⁻¹, and can hide a weak instability.", "At 600 K its phonons are strongly damped. Heat then also shifts their frequencies, which is left out, and can change the value by a third or more.", "A separate calculation of its harmonic spectrum, by frozen waves, found no imaginary mode at its own wavevectors."]}, "run_times": {"this_property": ["Drawing of randomly displaced supercells: 2 s on 4 vCPUs (Intel Xeon).", "r²SCAN+rVV10 single point, 132 runs: from 18 s (30 atoms, 18 k-points) to 2.0 min (50 atoms, 40 k-points) on 16 vCPUs (AMD EPYC), summing to 79 min.", "r²SCAN DFPT permittivity and Born charges with their ground state (10 atoms, 120 k-points, 8×8×8 k-mesh for the density and further k-points of its own for the field's response): 2.9 min on 16 vCPUs (AMD EPYC).", "phono3py and FourPhonon, phonon Boltzmann transport with three-phonon scattering and randomly sampled four-phonon processes, after a fit of force constants to given forces (10 atoms, 990 three-phonon q-points): 4.0 min on 16 vCPUs (AMD EPYC).", "Together these used 23 vCPU-hours."]}}